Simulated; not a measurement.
{"property": "core-level binding energies and their shifts (XPS)", "surface": "bare RuAl(110)", "species": "NH (imidogen), adsorbed whole. Its N is bonded to 1 Al and 2 Ru of the surface, in a hollow with no atom of the next layer beneath it.", "structure_from": "r²SCAN+rVV10 in our DFT code relaxed it, after a search with a learned potential. It's the lowest structure found in which the adsorbate stays whole, and its reactions, which may lead lower, weren't searched for. In that functional it lies at -5.04 eV from the clean slab and the free adsorbate.", "series": ["Core levels after adsorption of NHx on bare RuAl(110), changing the number of H", "Core levels after adsorption of NH on bare silicides and aluminides, changing the compound"], "slab": "The slab was cut from the bulk crystal, with 4 atomic layers. The lowest 2 are held at the bulk's places. Here its cell has 32 Ru, 32 Al, N and H in all, on 1.00 nm², which makes 1.00 of the added species per nm².", "definition": "A binding energy is the energy that takes one electron out of that atom's core shell, with the other electrons relaxed and the nuclei held, as in the main line of an X-ray photoelectron spectrum (XPS). It counts from the Fermi level. For a shift from a gas, the clean face's work function is added. A shift is this line less the other, so that a positive one is a higher binding energy. Its initial-state part is the change in the depth of the shell's Kohn–Sham level without a hole, and its final-state part is the rest, which is negative where the hole is better screened. Satellites, multiplets and vibrations are left out.", "method": "Plane-wave PAW DFT in VASP 6.6.1, in r²SCAN, RPBE and PBEsol, all on that one structure, with a cutoff of 450 eV, real-space projectors, Gaussian smearing of 0.15 eV, a Γ-centred 3×3 mesh, and the Coulomb kernel cut off across the vacuum. The PAW files are Ru, Al_GW, N_GW and H. Each energy is the difference of two self-consistent total energies, with and without the hole (ΔSCF). The hole is spherical and has no spin, and the rest of the core is frozen. The runs have no spin. The electron goes to the Fermi level. Our own classical correction, for a charge and its mirror image with the calculated dipole, takes out the repulsion of the hole's periodic images. Charges are Bader's, from critic2, and count the hole's own. They're only a rough guide to a shift, since a hole makes its atom's basin swell, and the border between two atoms of one element moves easily. So a species' gain of Bader electrons overstates what the hole draws from the slab, most of all where its atom is bonded to the surface. A bond here is a distance within about 0.4 Å of the sum of two covalent radii.", "scale": "The calculation gives only differences, so each functional is made to match one measured line of each element, which no shift depends on: N 1s at 405.52 eV in NH3 gas (as given by Jana and Herbert, 2023); Ru 3d5/2 at 280 eV from the Fermi level in ruthenium (as given by the X-Ray Data Booklet); Al 2p3/2 at 72.7 eV from the Fermi level in aluminium (as given by Preobrajenski et al., 2021).", "known_errors": "Our lab check was on faces of metals, clean and with atoms or small molecules. r²SCAN missed 19 measured shifts of the substrate's own top atoms by 0.07 eV on average, or 20% of their mean size (RPBE by 0.06 eV and PBEsol by 0.06 eV), and by 0.1 at most, and had the right sign in 15 of the 15 of 0.2 eV or more. It missed 34 binding energies by 0.20 eV on average, or 0.05% (RPBE by 0.26 eV and PBEsol by 0.27 eV), and by 0.7 at most. In a change of those from one species or surface to another it missed by 0.29 eV, or 23% of the changes' mean size. That met our own marks. It had no case like this one, with such a species on this sort of substrate, so these values' errors may be larger. The scale of Ru and Al is set in a metallic crystal, and carries over to other materials less well. On such scales r²SCAN's binding energies of gases were off from measurements by -0.1 to +0.1 eV for Sn, -1.2 to -0.3 eV for Ti, -1.1 to -0.3 eV for Cr, +0.3 to +0.4 eV for Fe and +0.2 to +0.9 eV for Co (at most 0.3%), and no other element was tested. A distance between such a line and another element's has that error too, and shifts between like compounds should be surer. On the molecules by which we chose the PAW files, r²SCAN's shifts differed on average from those of all-electron PySCF, whose whole core relaxes, by 0.04 eV for N (1%; 8 molecules; 0.02 eV in the final-state part alone), 0.34 eV for Ru (5%; 3 molecules; 0.07 eV in the final-state part alone) and 0.15 eV for Al (6%; 6 molecules; 0.09 eV in the final-state part alone). In tests on Al, Cu or Ru, a line moved by 0.02 eV on average and 0.07 at most with the holes twice as far apart, at the same coverage (6 holes, in PBEsol); by 0.01 eV on average and 0.02 at most with a finer k-mesh (6 holes, in PBEsol); by 0.04 eV on average and 0.14 at most with a cutoff of 600 eV and exact projectors (6 holes, in r²SCAN). At the top of a tall species the holes' distance moved one by 0.11 eV. No thicker slab of a metal was tested. No shift of a surface species from a free molecule was checked against measurements, and such a one also has the error of the face's vacuum level. The lines are for this coverage, and include the field of the species in the other cells. In three PBEsol tests outside metals, a quarter of the coverage moved a line by 0.14 to 0.37 eV, or 14 to 27% of the species' change to the vacuum level. A line also depends on its structure: bonds 0.02 Å shorter moved one molecule's Hf 4f by 0.22 eV.", "substrate": {"about": "Its own lines are of a hole in a supercell of 128 atoms of the bulk crystal, at the slab's calculated lattice. The scales' crystals have lattices of their own, so even a pure metal's line can differ a little from the one that sets its scale.", "binding_energy_eV": {"Ru 3d5/2": {"r²SCAN": 278.67, "RPBE": 278.71, "PBEsol": 278.68}, "Al 2p3/2": {"r²SCAN": 71.62, "RPBE": 71.71, "PBEsol": 71.67}}, "clean_face's_work_function_eV": {"r²SCAN": 4.75, "RPBE": 4.58, "PBEsol": 4.8}, "work_function_with_the_species_in_r²SCAN_eV": 4.52}, "lines": [{"line": "N 1s", "atom": "N1", "which_is": "N in NH, bonded to H, and to Al and 2 Ru of the surface", "atoms_like_it_with_itself": 1, "bond_lengths_ang": {"H": [1.02], "surface Al": [1.87], "surface Ru": [2.02, 2.02]}, "height_over_the_clean_face's_outermost_heavy_atom_ang": 1.2, "binding_energy_eV": {"r²SCAN": 397.1, "RPBE": 397.2, "PBEsol": 397.35}, "shifts": [{"from": "free NH3's N bonded to 3 H", "eV": {"r²SCAN": -3.67, "RPBE": -3.74, "PBEsol": -3.37}, "initial-state_part_in_r²SCAN_eV": 1.56, "final-state_part_in_r²SCAN_eV": -5.23}], "in_r²SCAN": {"bader_charge_without_and_with_the_hole_e": [-1.42, -1.34], "species'_gain_of_bader_electrons_with_the_hole": 0.72, "correction_for_the_hole's_images_already_included_eV": 0.0}}, {"line": "Ru 3d5/2", "atom": "Ru2", "which_is": "surface Ru bonded to 6 Al and 4 Ru, and to N of the species", "atoms_like_it_with_itself": 2, "bond_lengths_ang": {"Al": [2.53, 2.61, 2.61, 2.64, 2.65, 2.75], "Ru": [2.93, 2.95, 2.98, 3.01], "species N": [2.02]}, "height_over_the_clean_face's_outermost_heavy_atom_ang": 0.0, "binding_energy_eV": {"r²SCAN": 279.04, "RPBE": 279.05, "PBEsol": 279.02}, "shifts": [{"from": "the substrate's own line", "eV": {"r²SCAN": 0.37, "RPBE": 0.34, "PBEsol": 0.34}, "initial-state_part_in_r²SCAN_eV": 0.47, "final-state_part_in_r²SCAN_eV": -0.1}], "in_r²SCAN": {"bader_charge_without_and_with_the_hole_e": [-1.17, -1.14], "correction_for_the_hole's_images_already_included_eV": 0.0}}, {"line": "Al 2p3/2", "atom": "Al3", "which_is": "surface Al bonded to 6 Ru and 3 Al, and to N of the species", "atoms_like_it_with_itself": 1, "bond_lengths_ang": {"Ru": [2.51, 2.51, 2.59, 2.59, 2.75, 2.75], "Al": [2.89, 2.99, 2.99], "species N": [1.87]}, "height_over_the_clean_face's_outermost_heavy_atom_ang": 0.1, "binding_energy_eV": {"r²SCAN": 72.04, "RPBE": 72.11, "PBEsol": 72.08}, "shifts": [{"from": "the substrate's own line", "eV": {"r²SCAN": 0.42, "RPBE": 0.4, "PBEsol": 0.41}, "initial-state_part_in_r²SCAN_eV": 0.43, "final-state_part_in_r²SCAN_eV": -0.01}], "in_r²SCAN": {"bader_charge_without_and_with_the_hole_e": [2.0, 0.89], "correction_for_the_hole's_images_already_included_eV": 0.0}}], "agreement_of_the_functionals": {"shifts_whose_sign_they_agree_on": 3, "shifts_whose_sign_they_disagree_on": 0, "their_mean_span": "0.14 eV, or 10% of the shifts' mean size"}, "clean_face's_top_atoms'_binding_energies_in_r²SCAN_eV": ["Ru bonded to 6 Al and 4 Ru, 0.0 Å deep: 278.53", "Al bonded to 6 Ru and 4 Al, 0.0 Å deep: 71.71", "Al bonded to 8 Ru and 6 Al, 2.1 Å deep: 71.68", "Ru bonded to 8 Al and 6 Ru, 2.1 Å deep: 278.81"], "structure": {"about": "In Å, with z along the outward normal. The atoms with lines are numbered, and the rest of the species and the slab's nearest atoms follow.", "cell_ang": [[11.907, 0.0, 0.0], [-5.954, 8.42, 0.0], [0.0, 0.0, 19.0]], "atoms": ["N1 0.00 0.00 0.00", "Ru2 -1.48 -0.82 -1.11", "Al3 0.00 1.51 -1.10", "H 0.00 -0.20 1.00", "Ru 1.47 -0.81 -1.11", "Ru -1.51 3.51 -1.16", "Ru 1.51 3.51 -1.16", "Al -2.94 -2.88 -1.16", "Ru -1.48 1.32 -3.23", "Ru 1.48 1.32 -3.23", "Al 0.00 -0.78 -3.26", "Al 0.00 -2.97 -1.19", "Al -2.98 1.35 -1.19", "Al -2.99 -0.77 -3.28", "Al 0.00 3.44 -3.26", "Ru -4.41 -0.78 -1.16", "Ru -1.48 -2.88 -3.25", "Al 2.98 1.36 -1.19"]}, "run_times": ["the ground state of a slab in VASP, in PBEsol and then RPBE and then r²SCAN (66 atoms): 1,402 s on 16 vCPUs (AMD EPYC).", "a core hole of a slab in VASP, in PBEsol and then RPBE and then r²SCAN, 3 runs (66 atoms): 570 to 1,045 s each on 16 vCPUs (AMD EPYC)."]}